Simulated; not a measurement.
{"formula": "LiInSe2", "space_group": "Pna2_1", "property": "Pockels effect", "method": {"name": "r²SCAN perturbation theory for χ⁽²⁾, the Raman tensors and the Born charges, and r²SCAN+rVV10 finite displacements for the vibrations at Γ, in a clamped cell at 0 K and at low optical frequency", "program": "The DFT code, with our own scripts for combining those by Veithen, Gonze and Ghosez's formula", "known_error": "In our tests on ten bulk crystals with gaps over 1.5 eV in r²SCAN, a main entry was typically 16% from the measured one and 0.6 to 1.3 times it, but three or four times off against films of AlN and GaN, and other entries were rougher."}, "notes": ["r is in Voigt's notation, with x, y and z along a, b and c. Symmetry gives the entries that aren't listed, and all change sign in the inverted crystal.", "Each largest value is over all polarisations of the light and directions of the field. The field's sense, which isn't given, is the one that makes r positive, and its parts' signs follow that.", "A field E changes the refractive index n by −n³rE/2.", "The remaining notes are on the crystal's structure and ground state.", "The gap in r²SCAN+rVV10 is typically 20 to 30% too narrow, by our tests."], "structure": {"cell": {"a": 7.22, "b": 8.419, "c": 6.824}, "sites": [["Li", "4a", 0.0872, 0.1233, 0], ["In", "4a", 0.0802, 0.6257, 0.0019], ["Se", "4a", 0.0811, 0.6307, 0.3823], ["Se", "4a", 0.0824, 0.121, 0.3722]], "relaxed_in": "r²SCAN+rVV10", "starting_structure": "a calculated one from the Materials Project"}, "values": {"largest_r_pm_per_V": 2.96, "largest_n3r_pm_per_V": 37.1, "largest_n3r_over_the_permittivity_along_the_field_pm_per_V": 4.4, "of_the_largest_r": {"light_polarised": "along c", "field": "along c", "electrons_part_pm_per_V": 2.91, "ions_part_pm_per_V": 0.05, "clamped_permittivity_along_the_field": 8.42, "vibrations_that_give_most": [{"frequency_cm-1": 86, "part_pm_per_V": 1.41, "kinetic_energy": "62% on Se and 34% on In"}, {"frequency_cm-1": 198, "part_pm_per_V": -0.47, "kinetic_energy": "52% on In and 47% on Se"}, {"frequency_cm-1": 332, "part_pm_per_V": -0.41, "kinetic_energy": "95% on Li"}]}, "r_pm_per_V": {"r33": -2.96, "r23": 1.64, "r51": 1.44, "r13": 1.17, "r42": 1.15}, "electrons_parts_pm_per_V": {"r33": -2.91, "r23": 1.24, "r51": 1.21, "r13": 1.22, "r42": 1.19}, "ions_parts_pm_per_V": {"r33": -0.05, "r23": 0.4, "r51": 0.23, "r13": -0.04, "r42": -0.04}, "refractive_indices_for_light_polarised": {"along a": 2.31, "along b": 2.278, "along c": 2.321}}, "measured": ["Measured: refractive index 2.2015 (single crystal, at 10000 nm, least principal value, as-grown crystal, n_X).", "Measured: refractive index 2.2566 (single crystal, at 10000 nm, greatest principal value, as-grown crystal, n_Z).", "Measured: refractive index 2.4331 (single crystal, at 650 nm, middle principal value, as-grown crystal, n_Y).", "Measured: refractive index 2.2988 (single crystal, at 2000 nm, greatest principal value, as-grown crystal, n_Z)."], "ground_state": {"method": "r²SCAN+rVV10", "program": "dft", "energy_above_hull_meV_per_atom": 0, "magnetic_order": "none"}, "notes_on_the_results": {"notes": ["The electrons' response keeps r²SCAN's own gap, which is about 2.2 eV on its k-mesh, though a mesh can miss the band edges. The cell is clamped, as above its acoustic resonances, so the part that a piezoelectric strain adds is left out.", "The product n³r is largest for about the same light and field as r.", "The ratio of n³r to the clamped permittivity along the field is largest for about the same light and field as r."]}, "run_times": {"this_property": ["r²SCAN DFPT Raman tensors and χ⁽²⁾ with their ground state (16 atoms, 48 k-points, 100-point k-mesh for the density and further k-points of its own for the field's response): 4.9 min on 16 vCPUs (Intel Xeon).", "r²SCAN+rVV10 finite-difference Γ-point phonons with their ground state (16 atoms, 36 k-points): 8.9 min on 4 vCPUs (Intel Xeon 6975P-C).", "r²SCAN DFPT permittivity and Born charges with their ground state (16 atoms, 36 k-points, further k-points of its own for the field's response): 3.3 min on 4 vCPUs (Intel Xeon 6975P-C).", "Together these used 2.1 vCPU-hours."]}}